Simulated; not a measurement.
{"formula": "HgCrPuO6", "space_group": "C2/c", "property": "electric field gradients and quadrupole couplings", "method": {"name": "r²SCAN+U (U = 1 eV on Cr and 1 eV on Pu)", "program": "dft", "known_error": "These runs use the DFT code's usual PAW data, as the ground state did."}, "notes": ["The gradients are for atoms at rest. Vzz is the tensor's principal value of largest size. A coupling is the size of eQVzz/h, for the isotope's tabulated quadrupole moment Q (Stone, IAEA, INDC(NDS)-0833, 2021). A site's number counts its element's sites in the structure's order.", "Spin–orbit coupling is left out, which can move the gradients at and beside Hg and Pu. In our tests it moved some heavy elements' by next to nothing, and Bi's in Bi₂Se₃ by over half.", "We haven't compared a gradient at Hg with measurement, so the known error doesn't cover it.", "The gradients are those of the magnetic state, whose order, uneven filling of the orbitals or slight distortion can give a site a gradient or an asymmetry that the structure's symmetry forbids. Where it makes a site's atoms differ, the largest is given. An NQR line leaves out the hyperfine field of that order, which would split it.", "The remaining notes are on the crystal's structure and ground state.", "In our tests on oxides, the gap in r²SCAN with a U missed measured ones by 0.5 eV on average, and was about as often too wide as too narrow.", "r²SCAN+U can choose the wrong magnetic order, or give one to a crystal that really has none."], "caution": "Some of these results are doubtful; see the notes after them.", "values": {"sites": {"Hg": {"Vzz_1e21_V_per_m2": -52.0, "asymmetry": 0.28, "Vzz_axis": "towards a neighbouring O", "isotope": "201Hg", "quadrupole_coupling_size_MHz": 487, "highest_NQR_line_MHz": 247}, "Cr": {"Vzz_1e21_V_per_m2": 1.89, "asymmetry": 0.03, "isotope": "53Cr", "quadrupole_coupling_size_MHz": 6.86, "highest_NQR_line_MHz": 3.43}, "Pu": {"Vzz_1e21_V_per_m2": null}, "O1": {"Vzz_1e21_V_per_m2": 4.47, "asymmetry": 0.8, "isotope": "17O", "quadrupole_coupling_size_MHz": 2.77, "highest_NQR_line_MHz": 0.757}, "O2": {"Vzz_1e21_V_per_m2": 8.33, "asymmetry": 0.93, "isotope": "17O", "quadrupole_coupling_size_MHz": 5.16, "highest_NQR_line_MHz": 1.38}, "O3": {"Vzz_1e21_V_per_m2": -4.89, "asymmetry": 0.97, "isotope": "17O", "quadrupole_coupling_size_MHz": 3.02, "highest_NQR_line_MHz": 0.804}}}, "structure": {"cell": {"a": 5.448, "b": 8.995, "c": 10.227, "beta": 93.2}, "sites": [["Hg", "4a", 0, 0, 0], ["Cr", "4e", 0, 0.2825, 0.25], ["Pu", "4e", 0, 0.6198, 0.25], ["O", "8f", 0.1177, 0.4548, 0.1487], ["O", "8f", 0.152, 0.1408, 0.137], ["O", "8f", 0.1745, 0.2309, 0.6524]], "relaxed_in": "r²SCAN+U (U = 1 eV on Cr and 1 eV on Pu)", "starting_structure": "a calculated one from the Alexandria database"}, "ground_state": {"method": "r²SCAN+U", "program": "dft", "energy_above_hull_meV_per_atom": 200, "magnetic_order": "ferromagnetic", "kind_of_order_is_decided_in_this_method": false}, "notes_on_the_results": {"notes": ["In 10²¹ V/m², Vzz comes out as −51.6 (asymmetry 0.14) at Pu. That isn't given as a value, since the f shell may be partly filled, and this calculation can't be relied on for which of its orbitals are filled.", "Where the asymmetry is near 1, Vzz's sign and axis say little.", "The remaining notes are on the crystal's structure and ground state.", "The crystal's relaxation began in space group P-31c with 18 atoms in the primitive cell, and didn't keep that symmetry.", "The ground state's moments on plutonium are the spins alone, without the orbital moments that spin–orbit coupling brings. The real moments on plutonium, and their order, may be quite different, or they may vanish.", "The electrons with a U may settle in several states, and this is the lowest that a search found in this cell."]}, "run_times": {"this_property": ["r²SCAN+U single point with electric field gradients (36 atoms, 96 k-points, spin-polarised): 98 s on 16 vCPUs (Intel Xeon)."]}}